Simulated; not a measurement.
{"formula": "Ce2Cu2O2TeSe", "space_group": "P4mm", "property": "orbital make-up of the electronic states", "method": {"name": "r²SCAN, with Löwdin's projections of the states", "program": "our DFT code", "known_error": "In our tests on 61 crystals, our DFT code and VASP agreed within 0.05 eV on a centre and 1 point on a share nine times in ten, but another choice of orbitals often changes a share by 10 to 60% of itself, and typically moves a centre by 0.1 eV, or by 0.3 for an early metal's d and 0.7 for a metal's p."}, "notes": ["Our DFT code projects the states on free atoms' orbitals, made orthogonal by Löwdin's method, and our own script averages over energy, so counts and shares are approximate.", "A shell's centre is the mean energy of the middle 80% of its filled states, over all its element's atoms, and its marks are the means around their 10% and 90% points. Its count includes its share of the bonds, so a formally empty shell has one too.", "What a shell has below the lowest energy that is counted, as in the 2s bands of N, O and F, is left out, so its count can be short.", "Energies are from the valence-band top, and states are counted down to −12 eV, or −17 for Te 5s. A shell may have gaps between its marks, so its centre is a mean and needn't be a level. Weight in a distant band can pull a mark far out, and the centre too.", "The shares of the highest filled and the lowest empty state are means over any states that are degenerate with them. Those within 0.3 eV can differ, since a flatter band nearby can outweigh that state.", "The rest of the states lies in shells that aren't named, such as most elements' outer s, or in no orbital, as between the atoms. Most metals' empty p shells aren't projected on, so their neighbours' counts and shares take in part of that weight.", "The d shell of Ce is wide enough to take in part of the neighbours' states, so its weight in the filled states can be too high.", "These states are calculated without spin–orbit coupling, which would split Ce 4f, Se 4p and Te 5p.", "The remaining notes are on the crystal's structure and ground state.", "r²SCAN leaves the 4f electron of trivalent Ce at the Fermi level, which can make an insulator a metal. A partly filled 4f shell has several states in r²SCAN, and a calculation can end in one that is up to 0.1 eV per atom above the lowest. r²SCAN binds monovalent Cu in oxides too weakly against divalent Cu and the metal, by about 0.1 eV for each Cu atom in our test against measurement. So it makes Cu₂O unstable against CuO and Cu, though the real one is stable.", "Beside the open 4f shell of trivalent Ce, Eu or Yb, the gap in r²SCAN usually opens at the 4f levels, and was 4 to 8 times too narrow in our tests on five oxides.", "r²SCAN can choose the wrong magnetic order, or give one to a crystal that really has none."], "caution": "The crystal's structure or ground state is in some doubt; see the notes after the results.", "structure": {"cell": {"a": 4.074, "c": 9.087}, "sites": [["Ce", "1a", 0, 0, 0], ["Ce", "1b", 0.5, 0.5, 0.2633], ["Cu", "2c", 0.5, 0, 0.6589], ["O", "2c", 0.5, 0, 0.1326], ["Te", "1a", 0, 0, 0.4724], ["Se", "1b", 0.5, 0.5, 0.8188]], "relaxed_in": "r²SCAN", "starting_structure": "a calculated one from the Open Quantum Materials Database"}, "values": {"filled_shells": {"Ce 5d": {"electrons_per_atom": 1.3, "centre_eV": -5.05, "lower_mark_eV": -6.1, "upper_mark_eV": -2.5}, "Ce 4f": {"electrons_per_atom": 1.2, "centre_eV": -0.61, "lower_mark_eV": -4.3, "upper_mark_eV": -0.1}, "Cu 3d": {"electrons_per_atom": 9.8, "centre_eV": -3.11, "lower_mark_eV": -4.5, "upper_mark_eV": -1.9}, "O 2p": {"electrons_per_atom": 4.7, "centre_eV": -4.87, "lower_mark_eV": -5.7, "upper_mark_eV": -4.0}, "Te 5s": {"electrons_per_atom": 1.7, "centre_eV": -12.48, "lower_mark_eV": -12.8, "upper_mark_eV": -9.6}, "Te 5p": {"electrons_per_atom": 4.7, "centre_eV": -3.95, "lower_mark_eV": -6.1, "upper_mark_eV": -1.4}, "Se 4p": {"electrons_per_atom": 4.8, "centre_eV": -4.63, "lower_mark_eV": -6.4, "upper_mark_eV": -1.7}}, "shares_within_0.3_eV_of_the_valence_band_top_percent": {"Ce 4f": 95, "Ce 5d": 1, "O 2p": 1, "Cu 3d": 1, "Se 4p": 1, "Te 5p": 1, "the rest": 1}, "shares_within_0.3_eV_of_the_conduction_band_bottom_percent": {"Ce 4f": 80, "Ce 5d": 13, "Cu 3d": 1, "Se 4p": 1, "the rest": 5}, "shares_of_the_highest_filled_state_percent": {"Ce 4f": 91, "O 2p": 3, "Ce 5d": 2, "Te 5p": 1, "Se 4p": 1, "Cu 3d": 1, "the rest": 1}, "shares_of_the_lowest_empty_state_percent": {"Ce 4f": 70, "Ce 5d": 22, "the rest": 8}, "other_spins_edge_below_the_valence_band_top_eV": 0.75, "other_spins_edge_above_the_conduction_band_bottom_eV": 0.48, "top_and_bottom_have_opposite_spins": false}, "ground_state": {"method": "r²SCAN", "program": "our DFT code", "energy_above_hull_meV_per_atom": 33, "magnetic_order": "ferromagnetic", "kind_of_order_is_decided_in_this_method": false}, "notes_on_the_results": {"notes": ["The remaining notes are on the crystal's structure and ground state.", "The magnetic order is undecided, since an order that lay near or below parallel spins in rougher runs has no final run on this structure.", "A distortion to a lower symmetry shifts atoms by up to 0.02 Å, which is averaged out in the structure that is given."]}, "run_times": {"this_property": ["Our DFT code, r²SCAN single point with density of states (16 atoms, 112 k-points, 588-point k-mesh for the density of states, spin-polarised): 15 min on 16 vCPUs (Intel Xeon)."]}}